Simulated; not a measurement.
{"formula": "Sc11Ir4", "space_group": "Fm-3m", "property": "electric field gradients and quadrupole couplings", "method": {"name": "r²SCAN", "program": "dft", "known_error": "These runs use's own PAW data, which differ from the ground state's."}, "notes": ["The gradients are for atoms at rest. Vzz is the tensor's principal value of largest size. A coupling is the size of eQVzz/h, for the isotope's tabulated quadrupole moment Q (Stone, IAEA, INDC(NDS)-0833, 2021). A site's number counts its element's sites in the structure's order.", "Spin–orbit coupling is left out, which can move the gradients at and beside Ir. In our tests it moved some heavy elements' by next to nothing, and Bi's in Bi₂Se₃ by over half."], "caution": "Some of these results are doubtful; see the notes after them.", "values": {"sites": {"Sc1": {"Vzz_1e21_V_per_m2": -2.4, "asymmetry": 0.0, "isotope": "45Sc", "quadrupole_coupling_size_MHz": 12.7, "highest_NQR_line_MHz": 2.73}, "Sc2": {"Vzz_1e21_V_per_m2": 3.84, "asymmetry": 0.0, "isotope": "45Sc", "quadrupole_coupling_size_MHz": 20.4, "highest_NQR_line_MHz": 4.37}, "Sc3": {"Vzz_1e21_V_per_m2": 0.25, "asymmetry": 0.0, "isotope": "45Sc", "quadrupole_coupling_size_MHz": 1.34, "highest_NQR_line_MHz": 0.288}, "Ir1": {"Vzz_1e21_V_per_m2": 0.0}, "Ir2": {"Vzz_1e21_V_per_m2": 0.0}, "Ir3": {"Vzz_1e21_V_per_m2": 25.0, "asymmetry": 0.64, "Vzz_axis": "along ⟨100⟩", "isotope": "191Ir", "quadrupole_coupling_size_MHz": 493, "highest_NQR_line_MHz": 263}}}, "structure": {"cell": {"a": 13.35}, "sites": [["Sc", "24e", 0.1978, 0, 0], ["Sc", "32f", 0.1566, 0.1566, 0.1566], ["Sc", "32f", 0.3827, 0.3827, 0.3827], ["Ir", "4a", 0, 0, 0], ["Ir", "4b", 0.5, 0.5, 0.5], ["Ir", "24d", 0, 0.25, 0.25]], "relaxed_in": "r²SCAN", "starting_structure": "a measured one from the Crystallography Open Database"}, "ground_state": {"method": "r²SCAN", "program": "dft", "energy_above_hull_meV_per_atom": 0, "magnetic_order": "none"}, "notes_on_the_results": {"notes": ["By Löwdin's projections in the DFT code, Ir3's d orbitals hold 8.11 electrons, and dxy + dx²−y² − (dxz + dyz)/2 − dz² is −0.02, with z along the axis of Vzz. These counts move charge from anions to cations, so they compare only between sites with like neighbours, and to about 0.03 electron. A positive imbalance makes Vzz more positive, but uneven p orbitals, which aren't counted, often outweigh it.", "The gradient at Ir3 is less sure than the known error says.", "At Sc1, Sc2 and Sc3, a coarser mesh of k-points may change the gradient by up to a quarter, or by 0.04 × 10²¹ V/m² where it is small."]}, "run_times": {"this_property": ["r²SCAN single point with electric field gradients (30 atoms, 6×6×6 k-mesh): 69 s on 4 vCPUs (Intel Xeon).", "r²SCAN single point with electric field gradients on a coarser k-mesh as a check (30 atoms, 5×5×5 k-mesh): 80 s on 4 vCPUs (Intel Xeon).", "r²SCAN single point (30 atoms, 6×6×6 k-mesh): 27 s on 16 vCPUs (AMD EPYC).", "Together these used 17 vCPU-minutes."]}}